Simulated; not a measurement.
{"formula": "Lu2FeGa8", "space_group": "P4/mmm", "property": "electric field gradients and quadrupole couplings", "method": {"name": "r²SCAN", "program": "dft", "known_error": "In our tests on 74 crystals, none a known magnet or with a U, 83 quadrupole couplings lay typically 10% from the measured ones, but small ones can be far off, and in four salts with nearly degenerate d orbitals Fe's Mössbauer splittings were mostly 1.6 to 3 times too large."}, "notes": ["The gradients are for atoms at rest. Vzz is the tensor's principal value of largest size. A coupling is the size of eQVzz/h, for the isotope's tabulated quadrupole moment Q (Stone, IAEA, INDC(NDS)-0833, 2021). A site's number counts its element's sites in the structure's order.", "Spin–orbit coupling is left out, which can move the gradients at and beside Lu. In our tests it moved some heavy elements' by next to nothing, and Bi's in Bi₂Se₃ by over half.", "The gradients are those of the magnetic state, whose order, uneven filling of the orbitals or slight distortion can give a site a gradient or an asymmetry that the structure's symmetry forbids. Where it makes a site's atoms differ, the largest is given. An NQR line leaves out the hyperfine field of that order, which would split it.", "The remaining notes are on the crystal's structure and ground state.", "r²SCAN puts the magnetic metals Cr, Fe and Co too low in energy beside many of their compounds, so one that has been made can seem unstable, most of all where that element is among its competing phases.", "r²SCAN can give a metal moments that are too large, or that the real one lacks, and can choose the wrong order."], "caution": "Some of these results are doubtful; see the notes after them.", "structure": {"cell": {"a": 4.161, "c": 10.928}, "sites": [["Lu", "2g", 0, 0, 0.3088], ["Fe", "1a", 0, 0, 0], ["Ga", "2e", 0, 0.5, 0.5], ["Ga", "2h", 0.5, 0.5, 0.307], ["Ga", "4i", 0, 0.5, 0.1196]], "relaxed_in": "r²SCAN", "starting_structure": "a calculated one from the Materials Project"}, "values": {"sites": {"Lu": {"Vzz_1e21_V_per_m2": -1.59, "asymmetry": 0.0, "isotope": "175Lu", "quadrupole_coupling_size_MHz": 134, "highest_NQR_line_MHz": 28.7}, "Fe": {"Vzz_1e21_V_per_m2": 1.39, "asymmetry": 0.0}, "Ga1": {"Vzz_1e21_V_per_m2": 7.4, "asymmetry": 0.01, "Vzz_axis": "at right angles to c", "isotope": "69Ga", "quadrupole_coupling_size_MHz": 30.6, "highest_NQR_line_MHz": 15.3}, "Ga2": {"Vzz_1e21_V_per_m2": 6.89, "asymmetry": 0.0, "Vzz_axis": "along c", "isotope": "69Ga", "quadrupole_coupling_size_MHz": 28.5, "highest_NQR_line_MHz": 14.2}, "Ga3": {"Vzz_1e21_V_per_m2": 12.0, "asymmetry": 0.46, "Vzz_axis": "at right angles to c", "isotope": "69Ga", "quadrupole_coupling_size_MHz": 49.5, "highest_NQR_line_MHz": 25.6}}}, "ground_state": {"method": "r²SCAN", "program": "dft", "energy_above_hull_meV_per_atom": 4, "magnetic_order": "antiferromagnetic"}, "notes_on_the_results": {"notes": ["By Löwdin's projections, Ga1's p orbital along the axis of Vzz holds 0.55 electrons, and the two across it 0.72 each on average; Ga2's p orbital along the axis of Vzz holds 0.57 electrons, and the two across it 0.73 each on average; Ga3's p orbital along the axis of Vzz holds 0.55 electrons, and the two across it 0.78 each on average. These counts move charge from anions to cations, so they compare only between sites with like neighbours, and to about 0.03 electron. In our tests such counts followed large changes of a gradient, but not always those of about 10%.", "At Lu and Fe, a coarser mesh of k-points may change the gradient by up to a quarter, or by 0.04 × 10²¹ V/m² where it is small."]}, "run_times": {"this_property": ["r²SCAN single point with electric field gradients, 2 runs (22 atoms, spin-polarised): 70 s (243 k-points) and 2.7 min (512 k-points) on 16 vCPUs (AMD EPYC).", "r²SCAN single point (22 atoms, 243 k-points, spin-polarised): 67 s on 16 vCPUs (AMD EPYC).", "Together these used 79 vCPU-minutes."]}}